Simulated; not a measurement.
{"formula": "Sr2AlV11O22", "space_group": "Amm2", "property": "refractive index and optical absorption", "method": {"name": "r²SCAN+U by independent particles, moved to HSE06's gap, without excitons, local fields, phonons or spin–orbit coupling", "program": "dft", "known_error": "We have no test on magnets, and in our tests on 54 other crystals with direct gaps over 1.2 eV, it missed the refractive index measured below the gap by 3% on average."}, "notes": ["HSE06 can hold up moments and open a false gap in a compound that is really a metal, as many with one d electron or a mixed valence are.", "The onsets share the error of HSE06's gap. In our tests on seven magnetic oxides of Ti or V, HSE06's gap was 0.9 to 2.2 eV wider than the measured one.", "The remaining notes are on the crystal's structure and ground state.", "In our tests on oxides, the gap in r²SCAN with a U missed measured ones by 0.5 eV on average, and was about as often too wide as too narrow.", "r²SCAN+U can choose the wrong magnetic order, or give one to a crystal that really has none."], "caution": "Some of these results are doubtful; see the notes after them.", "structure": {"cell": {"a": 13.135, "b": 5.747, "c": 10.077}, "sites": [["Sr", "2a", 0, 0, -0.0018], ["Sr", "2b", 0.5, 0, 0.3363], ["Al", "2a", 0, 0, 0.3339], ["V", "2b", 0.5, 0, 0.0007], ["V", "4c", 0.0996, 0, 0.6639], ["V", "4c", 0.2486, 0, 0.1676], ["V", "4c", 0.3963, 0, 0.6702], ["V", "8f", 0.2487, 0.2498, 0.4172], ["O", "2a", 0, 0, 0.5076], ["O", "2b", 0.5, 0, 0.8194], ["O", "4c", 0.1621, 0, 0.3382], ["O", "4c", 0.1705, 0, 0.8413], ["O", "4c", 0.3278, 0, 0.4925], ["O", "4c", 0.3345, 0, -0.0042], ["O", "4d", 0, 0.2334, 0.7448], ["O", "4e", 0.5, 0.2206, 0.5936], ["O", "8f", 0.1688, 0.2416, 0.0787], ["O", "8f", 0.3303, 0.2398, 0.2564]], "relaxed_in": "r²SCAN+U (U = 1 eV on V)", "starting_structure": "a calculated one from the Materials Project"}, "values": {"refractive_index_at_long_wavelengths": 2.82, "electronic_permittivity": 7.94, "refractive_index_at_589_nm": 2.21, "refractive_index_at_589_nm_by_polarisation": {"along a": 2.22, "along b": 2.6, "along c": 1.76}, "birefringence_at_long_wavelengths": 0.357, "birefringence_at_589_nm": 0.833, "abbe_number": null, "onset_of_direct_absorption_at_1_per_μm_eV": 1.34, "onset_above_band_gap_eV": 0.03, "onset_of_direct_absorption_at_10_per_μm_eV": 1.52, "direct_absorption_at_589_nm_per_μm": 33, "efficiency_of_an_ideal_solar_cell_0.5_μm_thick_by_direct_absorption_percent": 32.4}, "ground_state": {"method": "r²SCAN+U", "program": "dft", "energy_above_hull_meV_per_atom": 15, "magnetic_order": "antiferromagnetic"}, "notes_on_the_results": {"notes": ["Every transition is moved up by 0.95 eV, which makes the least direct gap 1.34 eV, as in HSE06. The band gap in HSE06 is 1.31 eV, and without phonons nothing is absorbed between the two.", "The transition across r²SCAN+U's least direct gap is weak: its Kane energy 2|p|²/m is 0.02 eV, as a mean over polarisations (0.05 along a, 0.00 along b and 0.00 along c). That is summed over the 2 transitions within about 0.03 eV of the lowest. No transition at that point up to 3.0 eV higher has a mean Kane energy of 1 eV.", "The polarisations' onsets lie close together: their spread, from where one reaches 1 per μm to where all do, is 0.05 eV.", "Up to 8 eV, the mean ε₂, smoothed by 0.1 eV, has peaks of 11 at 1.8 eV and 4.2 at 5.7 eV.", "Light of 589 nm lies above the direct gap, so the index there is the real part of a complex one, which we haven't tested and which can change fast with the wavelength. The mean index doesn't rise from 656 nm to 486, where it is 2.99 and 1.63, so it has no Abbe number.", "Sunlight (AM1.5G) offers 35.6 mA/cm² above the band gap of 1.31 eV, of which a film 500 nm thick on a mirror, with no reflection at its front, absorbs 34.7. With only the radiative loss of a perfect absorber with that gap, a film's efficiency would be 32.4%. That is as uncertain as the absorption near the edge.", "The shift exceeds the gap that it corrects, so the strength of the absorption near the edge is uncertain. Where that absorption is strong, the index is uncertain too, even at long wavelengths. In a magnet one shift for all transitions is crude, and those within an ion's own shell, which colour many such crystals, are missing.", "The remaining notes are on the crystal's structure and ground state.", "The crystal's structure is within 0.1 Å of space group P-6m2."]}, "run_times": {"this_property": ["HSE06 single point with band energies (72 atoms, 9 k-points, bands at 2 k-points, spin-polarised): 2.1 min on 32 vCPUs (AMD EPYC).", "r²SCAN+U single point with independent-particle optics (72 atoms, 126 k-points, 608 bands, k·p interpolation between the k-points, spin-polarised): 17 min on 32 vCPUs (AMD EPYC).", "r²SCAN+U single point with independent-particle optics (72 atoms, 126 k-points, 1 k-point for the optics, 210 empty bands, spin-polarised): 25 min on 32 vCPUs (AMD EPYC).", "Together these used 24 vCPU-hours."]}}